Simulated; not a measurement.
{"formula": "CsLiPaS3", "space_group": "Cmcm", "property": "magnetic ground state among collinear orders", "method": {"name": "r²SCAN+rVV10", "program": "dft", "known_error": "On compounds of Ce, Yb and the actinides in our tests, it told rightly whether a magnet has a net moment or is an antiferromagnet in 29 of 41, and gave moments to 30 of 43 that have no magnetic order. Its competing phases and elements may have used any of our builds. Put on one zero, their energies agreed within 0.13 meV per atom in nine of ten, but about one magnetic run in fifty ended in another state."}, "notes": ["The moments are spins alone, and a site's is that within a sphere whose radius is about 0.4 of its atom's shortest bond.", "The values with spin–orbit coupling rest on a further run, with no atom moved and the spins started along c. All the others leave it out.", "Few compounds of Pa have been made, so a missing competing phase is likelier than usual.", "A partly filled 5f shell has several states in r²SCAN, and a calculation can end in one that is up to 0.1 eV per atom above the lowest, with another gap and another ranking of the magnetic orders.", "The moments on protactinium are the spins alone, without the orbital moment, which opposes the spin and is usually as large or larger. The real moments on protactinium, and their order, may be quite different, or they may vanish.", "r²SCAN puts the filled 5f levels of protactinium too high and the empty ones too low, so the real gap may be much wider than r²SCAN's.", "With spin–orbit coupling a gap in r²SCAN+rVV10 is usually too narrow, so it needn't be nearer the real one than the gap without."], "caution": "Some of these results are doubtful; see the notes after them.", "structure": {"cell": {"a": 4.138, "b": 14.839, "c": 10.675}, "sites": [["Cs", "4c", 0, 0.2618, 0.25], ["Li", "4c", 0, 0.5406, 0.25], ["Pa", "4a", 0, 0, 0], ["S", "4c", 0, 0.9548, 0.25], ["S", "8f", 0, 0.3836, 0.5504]], "relaxed_in": "r²SCAN+rVV10", "starting_structure": "a calculated one from the Open Quantum Materials Database"}, "values": {"magnetic_order": "antiferromagnetic", "kind_of_order_is_decided_in_this_method": false, "net_moment_μB_per_formula_unit": 0.0, "site_moments_μB": {"Pa": [0.93, -0.93]}, "with_spin_orbit": {"sizes_of_spin_moments_μB": {"Pa": 0.85}}, "without_it_on_the_same_k_points": {"sizes_of_spin_moments_μB": {"Pa": 0.93}}, "list_of_orders": [{"order": "the ground state's order (spins opposed in all of the Pa–Pa pairs at 4.06 Å, all at 5.32 Å and half at 7.76 Å)", "energy_meV_per_magnetic_atom": -170}, {"order": "spins opposed in all of the Pa–Pa pairs at 4.06 Å, half at 5.32 Å and half at 7.76 Å", "energy_meV_per_magnetic_atom": -169}, {"order": "spins opposed in none of the Pa–Pa pairs at 4.06 Å, all at 5.32 Å and none at 7.76 Å", "energy_meV_per_magnetic_atom": -169}, {"order": "spins opposed in none of the Pa–Pa pairs at 4.06 Å, all at 5.32 Å and all at 7.76 Å", "energy_meV_per_magnetic_atom": -169}, {"order": "parallel spins", "energy_meV_per_magnetic_atom": 0}]}, "ground_state": {"method": "r²SCAN+rVV10", "program": "dft", "energy_above_hull_meV_per_atom": 0}, "notes_on_the_results": {"notes": ["By their coarse meshes of k-points, the list's energies can be several meV off.", "The magnetic order is undecided, since the states that were compared may fill their orbitals differently. The values are for the one that ends lowest. Spins are opposed in all of the Pa–Pa pairs at 4.14 Å and in all at 5.34 Å. The spins form alternating (112) layers, 3.2 Å apart. The pairs that S bridges at over 140° are Pa–S–Pa at 5.34 Å (152°), all opposed.", "This is the lowest state found from ten collinear starts. The list's distances and energies, per Pa, are from rougher runs with fewer k-points, on the structure relaxed from parallel spins. With the two compared states relaxed and with the full k-points, this state lies 188 meV per Pa below parallel spins. The list leaves out further states, from −168 up. In the list, the state at 0 is a metal.", "Started afresh as the opposed orders were, parallel spins lie at −170 meV per Pa too, with another filling of the orbitals. So the differences from parallel spins in the list aren't couplings of the spins, and the order is in doubt."]}}